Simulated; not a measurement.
{"formula": "Zr5S8", "space_group": "R-3m", "property": "electric field gradients and quadrupole couplings", "method": {"name": "r²SCAN", "program": "dft", "known_error": "In our tests on 74 crystals, 83 quadrupole couplings of various elements lay typically 10% from the measured ones, and within 25% four times in five, though small ones can be far off."}, "notes": ["The gradients are for atoms at rest. Vzz is the tensor's principal value of largest size. A coupling is the size of eQVzz/h, for the isotope's tabulated quadrupole moment Q (Stone, IAEA, INDC(NDS)-0833, 2021). A site's number counts its element's sites in the structure's order."], "caution": "Some of these results are doubtful; see the notes after them.", "values": {"sites": {"Zr1": {"Vzz_1e21_V_per_m2": 2.55, "asymmetry": 0.0, "isotope": "91Zr", "quadrupole_coupling_size_MHz": 10.8, "highest_NQR_line_MHz": 3.25}, "Zr2": {"Vzz_1e21_V_per_m2": -2.59, "asymmetry": 0.0, "isotope": "91Zr", "quadrupole_coupling_size_MHz": 11.0, "highest_NQR_line_MHz": 3.31}, "Zr3": {"Vzz_1e21_V_per_m2": -2.19, "asymmetry": 0.33, "isotope": "91Zr", "quadrupole_coupling_size_MHz": 9.31, "highest_NQR_line_MHz": 2.74}, "S1": {"Vzz_1e21_V_per_m2": 0.17, "asymmetry": 0.0, "Vzz_axis": "along c", "isotope": "33S", "quadrupole_coupling_size_MHz": 0.285, "highest_NQR_line_MHz": 0.143}, "S2": {"Vzz_1e21_V_per_m2": 0.54, "asymmetry": 0.53, "Vzz_axis": "towards a neighbouring Zr", "isotope": "33S", "quadrupole_coupling_size_MHz": 0.905, "highest_NQR_line_MHz": 0.474}}}, "structure": {"cell": {"a": 7.28, "c": 17.972}, "sites": [["Zr", "3a", 0, 0, 0], ["Zr", "3b", 0, 0, 0.5], ["Zr", "9d", 0.5, 0, 0.5], ["S", "6c", 0, 0, 0.2473], ["S", "18h", 0.1649, 0.8351, 0.5854]], "relaxed_in": "r²SCAN", "starting_structure": "a guess, made by putting other elements into another crystal's structure, and relaxing or resizing it with learned potentials"}, "ground_state": {"method": "r²SCAN", "program": "dft", "energy_above_hull_meV_per_atom": 0, "magnetic_order": "none"}, "notes_on_the_results": {"notes": ["At S2, a coarser mesh of k-points changes the gradient by 11%.", "By Löwdin's projections, S1's p orbital along the axis of Vzz holds 1.57 electrons, and the two across it 1.55 each on average; S2's p orbital along the axis of Vzz holds 1.53 electrons, and the two across it 1.55 each on average. These counts move charge from anions to cations, so they compare only between sites with like neighbours, and to about 0.03 electron. In our tests an imbalance of under 0.2 electron followed the gradient poorly.", "At Zr1, Zr2 and Zr3, a coarser mesh of k-points may change the gradient by up to a quarter, or by 0.04 × 10²¹ V/m² where it is small.", "The remaining notes are on the crystal's structure and ground state.", "Learned potentials relaxed some other structures of this formula and put them higher, and DFT didn't calculate them, so one may still be lower."]}, "run_times": {"this_property": ["r²SCAN single point with electric field gradients (13 atoms, 9×9×9 k-mesh): 8 s on 16 vCPUs (AMD EPYC).", "r²SCAN single point with electric field gradients (13 atoms, 7×7×7 k-mesh): 10 s on 4 vCPUs (AMD EPYC).", "r²SCAN single point (13 atoms, 7×7×7 k-mesh): 15 s on 4 vCPUs (AMD EPYC).", "Together these used 3.8 vCPU-minutes."]}}